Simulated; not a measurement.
{"formula": "SrAg2Au3", "space_group": "P6/mmm", "property": "relaxed structure and formation energy", "method": {"name": "r²SCAN", "program": "dft", "known_error": "On alloys and other crystals with few anions or none in our tests, it missed measured formation enthalpies by 0.05 eV per atom and volumes by 1.5% on average. Its competing phases and elements may have used any of our builds. Put on one zero, their energies agreed within 0.13 meV per atom in nine of ten, but about one magnetic run in fifty ended in another state."}, "notes": ["A learned potential took the relaxation's first steps, and DFT finished it. No distortion of lower symmetry was looked for, except any that an order of spins or orbitals brings, so the crystal may be unstable against one.", "The values with spin–orbit coupling rest on a further run, with no atom moved. All the others leave it out.", "The hull is built from a list of measured and predicted phases of these elements, in the same method. Most of those were relaxed by a learned potential and then loosely by DFT, which in a few left the potential's cell as it was.", "In our tests the cohesive energies of 22 transition metals missed by 0.4 eV per atom on average, and a compound carries its elements' errors in proportion.", "The states at the Fermi level are averaged over about 0.1 eV.", "The formation energy is relative to fcc Sr (ferromagnetic in r²SCAN, unlike the real metal; the moments lower that metal by about 8 meV per Sr atom), fcc Ag and fcc Au.", "Our list of phases has no other structure of this formula, so none was compared."], "values": {"formation_energy_eV_per_atom": -0.388, "energy_above_hull_meV_per_atom": 44, "cohesive_energy_eV_per_atom": 3.36, "band_gap_eV": 0.0, "states_at_fermi_level_per_eV_per_atom": 0.34, "unenhanced_sommerfeld_coefficient_mJ_per_K2_per_mol_of_atoms": 0.81, "density_g_per_cm3": 11.61, "volume_Å3_per_atom": 21.31, "magnetic_order": "none", "formation_energy_with_spin_orbit_eV_per_atom": -0.395, "band_gap_with_spin_orbit_eV": 0.0, "states_at_fermi_level_with_spin_orbit_per_eV_per_atom": 0.35, "dimensions_of_bonding": 3, "is_polar": false, "nearest_neighbours_Å": {"Ag–Au": 2.83, "Sr–Ag": 3.27}, "neighbours": {"Sr": "6 Ag at 3.27 Å and 12 Au at 3.65 Å", "Ag": "6 Au at 2.83 Å, 3 Sr at 3.27 Å and 3 Ag at 3.27 Å", "Au": "4 Ag at 2.83 Å, 4 Au at 2.83 Å and 4 Sr at 3.65 Å [icosahedron]"}, "lowest_mixture_of_other_formulas": [{"formula": "Ag3Au", "space_group": "Pm-3m", "share_of_atoms": 0.444, "formation_energy_eV_per_atom": -0.059, "structure_is_from": "the Materials Project"}, {"formula": "SrAu2", "space_group": "Imma", "share_of_atoms": 0.444, "formation_energy_eV_per_atom": -0.793, "structure_is_from": "the Materials Project"}, {"formula": "SrAu5", "space_group": "P6/mmm", "share_of_atoms": 0.111, "formation_energy_eV_per_atom": -0.482, "structure_is_from": "the Materials Project"}], "energy_above_that_mixture_meV_per_atom": 44}, "structure": {"cell": {"a": 5.657, "c": 4.613}, "sites": [["Sr", "1a", 0, 0, 0], ["Ag", "2c", "1/3", "2/3", 0], ["Au", "3g", 0.5, 0, 0.5]], "relaxed_in": "r²SCAN", "before_relaxation": {"source": "a calculated one from the Open Quantum Materials Database", "space_group": "P6/mmm", "cell": {"a": 5.696, "c": 4.671}, "sites": [["Sr", "1a", 0, 0, 0], ["Ag", "2c", "1/3", "2/3", 0], ["Au", "3g", 0.5, 0, 0.5]]}}, "notes_on_the_results": {"notes": ["No lower state came from starting with parallel spins."]}, "run_times": {"relaxation_and_ground_state": ["The learned potential PET-MAD, first guess at the structure, which DFT may not use (6 atoms): 12 s on 4 vCPUs (AMD EPYC).", "r²SCAN single point, 5 runs (6 atoms): from 9 s (80 k-points, spin-polarised) to 13 s (891 k-points) on 4 vCPUs (AMD EPYC), summing to 54 s.", "r²SCAN relaxation (6 atoms, 392 k-points, 6 steps): 17 s on 4 vCPUs (AMD EPYC).", "r²SCAN relaxation (6 atoms, 891 k-points, 4 steps): 8 s on 16 vCPUs (AMD EPYC).", "r²SCAN single point with band energies (6 atoms, 441 k-points, bands at 152 k-points): 12 s on 4 vCPUs (AMD EPYC).", "r²SCAN single point with density of states (6 atoms, 175 k-points, 1,400-point k-mesh for the density of states): 10 s on 4 vCPUs (AMD EPYC).", "r²SCAN+SOC single point with density of states (6 atoms, 175 k-points, 1,400-point k-mesh for the density of states): 15 s on 16 vCPUs (AMD EPYC).", "Together these used 13 vCPU-minutes."]}}